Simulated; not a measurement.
{"material": "Bi(0001) on WB(110) (α-MoB structure)", "family": "metal films on borides", "design": {"metal": "Bi(0001)", "substrate": "WB(110)"}, "interface": "Bi(0001) on WB(110) (α-MoB structure)", "metal_structure": "α-arsenic", "model": "A clean film on a clean face, at 0 K. It is strained to a common cell with at least six of its atoms to a layer, and never to a smaller one or a multiple of that, even where the two lattices match, so it usually meets the face at many different sites. The work of adhesion is the work to part them, or twice the metal's surface energy if that is less. The contact angle follows from it by the Young–Dupré equation.", "method": "r²SCAN+rVV10 with PAW at 450 eV, in the DFT code. The learned potential PET-MAD searched for the face's reconstruction and the film's placing, and DFT relaxed the lowest that it found, with the ceramic's lower half held and the film's outer layers rigid. There is no dipole correction. Each material's crystal and surface energy, and an insulator's band edges, were calculated once beforehand, and aren't among this design's timed runs.", "check_against_measurements": {"summary": "The work of adhesion was compared with published wetting, mostly read at second hand (Samsonov 1973, Passerone 2006 and 2007, and others). Nearly all is of liquid drops, whose works were divided by 0.78, the median ratio of the liquids' measured tensions to the calculated surface energies. On 18 pairs, changes were 1.21 J/m² off, against 1.36 for predicting none. All 18 were calculated to wet fully, though 13 were measured at over 90°, perhaps on oxidised faces. Each value is then twice the metal's surface energy, whatever the substrate. With one disputed pair, Cu on TiB₂, the method is no better than predicting no change. The height is unchecked. Those pairs are all on TiB₂, ZrB₂ and HfB₂, so the other borides are unchecked, as are films of Sb, Bi and compounds.", "properties": {"work of adhesion": {"bar": "missed, with an error in a change of 1.21 J/m² where at most 0.45 was allowed, and 55% of signs right where 80% were needed", "least_change_taken_as_resolved": "1.3 J/m²"}}}, "known_limit": "The work to part is the strained film's, while the metal's surface energy is the unstrained one. The contact angle, the cap on the work of adhesion and any interface energy therefore mix the two, and may be biased where the strain changes the film's area by over 5%, as it does in this cell. The size of that bias wasn't calculated.", "warnings": ["There is no spin–orbit coupling, which weakens the bonds of metallic bismuth, and lowers the conduction edge of a compound of lead or bismuth."], "caution": "Some of these results are doubtful; see the notes after them.", "work_of_adhesion_J_per_m2": 0.62, "work_to_part_J_per_m2": 1.08, "work_to_part_before_sides_relax_J_per_m2": 1.83, "work_to_part_by_PET_MAD_J_per_m2": 0.72, "given_back_as_sides_relax_J_per_m2": {"film": 0.59, "ceramic": 0.16}, "contact_angle_degrees": 0, "metal_surface_energy_J_per_m2": 0.31, "ceramic_surface_energy_mean_of_both_faces_J_per_m2": 2.87, "first_layer_above_highest_ceramic_atom_angstrom": 2.17, "first_layer_to_nearest_ceramic_atom": {"Bi–W": {"least_angstrom": 2.89, "mean_angstrom": 2.99, "film_atoms": 9, "film_atoms_near_the_least": 8, "near_means_within_angstrom": 0.35}, "Bi–B": {"least_angstrom": 2.59, "mean_angstrom": 3.0, "film_atoms": 9, "film_atoms_near_the_least": 4, "near_means_within_angstrom": 0.35}}, "in_the_top_angstrom_of_a_cell_of_the_bare_face": "4 B and 2 W", "area_angstrom2": 149.0, "film_principal_strains": [0.0007, -0.065], "angle_as_laid_between_film_shortest_in_plane_bond_and_face_shortest_repeat_degrees": 0.0, "k_mesh": [6, 1, 1], "crystals": ["WB is indexed in I41/amd, with a = 3.124 Å, c = 16.869 Å, as DFT relaxed it. It started from the Crystallography Open Database's entry 9008954, which PET-MAD relaxed first.", "Bi is indexed in R-3m, with a = 4.521 Å, c = 12.034 Å, as DFT relaxed it. It started from the Crystallography Open Database's entry 9009658, which PET-MAD relaxed first."], "structure_relaxed_by_PET_MAD": {"cell_angstrom": [[-1.119, 4.273, 0.0], [-32.637, -8.547, 0.0], [0.0, 0.0, 31.607]], "elements": ["W", "W", "W", "W", "W", "W", "W", "W", "B", "B", "B", "B", "B", "B", "B", "B", "W", "W", "W", "W", "W", "W", "W", "W", "B", "B", "B", "B", "B", "B", "B", "B", "W", "W", "W", "W", "W", "W", "W", "W", "B", "B", "B", "B", "B", "B", "B", "B", "W", "W", "W", "W", "W", "W", "W", "W", "B", "B", "B", "B", "B", "B", "B", "B", "W", "W", "W", "W", "W", "W", "W", "W", "B", "B", "B", "B", "B", "B", "B", "B", "W", "W", "W", "W", "W", "W", "W", "W", "B", "B", "B", "B", "B", "B", "B", "B", "W", "W", "W", "W", "W", "W", "W", "W", "B", "B", "B", "B", "B", "B", "B", "B", "W", "W", "W", "W", "W", "W", "W", "W", "B", "B", "B", "B", "B", "B", "B", "B", "Bi", "Bi", "Bi", "Bi", "Bi", "Bi", "Bi", "Bi", "Bi", "Bi", "Bi", "Bi", "Bi", "Bi", "Bi", "Bi", "Bi", "Bi", "Bi", "Bi", "Bi", "Bi", "Bi", "Bi", "Bi", "Bi", "Bi", "Bi", "Bi", "Bi", "Bi", "Bi", "Bi", "Bi", "Bi", "Bi", "Bi", "Bi", "Bi", "Bi", "Bi", "Bi", "Bi", "Bi", "Bi", "Bi", "Bi", "Bi", "Bi", "Bi", "Bi", "Bi", "Bi", "Bi"], "positions_angstrom": [[-24.491, -2.986, 5.686], [-32.091, -7.26, 5.686], [-8.173, 1.287, 5.686], [-15.772, -2.986, 5.686], [-17.98, -1.284, 5.686], [-25.58, -5.558, 5.686], [-1.662, 2.989, 5.686], [-9.262, -1.284, 5.686], [-18.068, -3.57, 5.5], [-26.786, -3.57, 5.5], [-1.749, 0.703, 5.5], [-10.468, 0.703, 5.5], [-23.286, -4.975, 5.501], [-32.004, -4.975, 5.501], [-6.967, -0.702, 5.501], [-15.686, -0.702, 5.501], [-21.85, -3.428, 6.635], [-29.45, -7.702, 6.635], [-5.532, 0.845, 6.635], [-13.131, -3.428, 6.635], [-20.624, -0.843, 6.636], [-28.224, -5.117, 6.636], [-4.306, 3.43, 6.636], [-11.905, -0.843, 6.636], [-19.586, -2.877, 6.113], [-28.305, -2.877, 6.113], [-3.267, 1.396, 6.113], [-11.986, 1.396, 6.113], [-21.764, -5.667, 6.105], [-30.483, -5.667, 6.105], [-5.445, -1.394, 6.105], [-14.164, -1.394, 6.105], [-23.933, -5.141, 7.755], [-32.652, -5.141, 7.755], [-7.615, -0.868, 7.755], [-16.333, -0.868, 7.755], [-17.424, -3.406, 7.755], [-26.142, -3.406, 7.755], [-1.105, 0.868, 7.755], [-9.824, 0.868, 7.755], [-18.682, -1.468, 7.761], [-26.282, -5.741, 7.761], [-2.363, 2.806, 7.761], [-9.963, -1.468, 7.761], [-23.794, -2.806, 7.761], [-31.393, -7.08, 7.761], [-7.475, 1.467, 7.761], [-15.075, -2.806, 7.761], [-21.264, -5.568, 8.805], [-29.982, -5.568, 8.805], [-4.945, -1.295, 8.805], [-13.664, -1.295, 8.805], [-20.092, -2.978, 8.805], [-27.692, -7.252, 8.805], [-3.774, 1.295, 8.805], [-11.374, -2.978, 8.805], [-18.868, -4.941, 8.805], [-27.587, -4.941, 8.805], [-2.549, -0.668, 8.805], [-11.268, -0.668, 8.805], [-22.488, -3.606, 8.805], [-30.088, -7.879, 8.805], [-6.17, 0.668, 8.805], [-13.769, -3.606, 8.805], [-24.452, -2.979, 9.96], [-32.052, -7.251, 9.969], [-8.137, 1.279, 9.968], [-15.742, -2.988, 9.948], [-18.024, -1.288, 9.972], [-25.616, -5.551, 9.955], [-1.703, 2.991, 9.966], [-9.299, -1.294, 9.968], [-18.13, -3.596, 9.97], [-26.843, -3.591, 9.965], [-1.805, 0.681, 9.978], [-10.518, 0.669, 9.988], [-23.23, -4.942, 9.974], [-31.944, -4.941, 9.968], [-6.921, -0.685, 9.991], [-15.633, -0.678, 9.97], [-21.803, -3.399, 10.993], [-29.416, -7.676, 10.989], [-5.497, 0.856, 10.984], [-13.073, -3.422, 10.982], [-20.667, -0.856, 10.997], [-28.264, -5.124, 10.978], [-4.357, 3.409, 10.992], [-11.95, -0.883, 10.988], [-19.426, -2.796, 11.022], [-28.14, -2.79, 10.992], [-3.11, 1.476, 11.01], [-11.819, 1.459, 11.008], [-23.048, -1.464, 11.007], [-30.654, -5.736, 11.041], [-6.734, 2.794, 11.01], [-14.33, -1.479, 11.018], [-23.868, -5.115, 12.122], [-32.598, -5.079, 12.159], [-7.552, -0.866, 12.156], [-16.296, -0.846, 12.131], [-17.479, -3.422, 12.146], [-26.194, -3.408, 12.123], [-1.163, 0.863, 12.123], [-9.886, 0.829, 12.148], [-18.627, -1.406, 12.432], [-26.22, -5.665, 12.364], [-2.285, 2.883, 12.427], [-9.855, -1.432, 12.515], [-23.882, -2.865, 12.456], [-31.439, -7.081, 12.33], [-7.572, 1.393, 12.509], [-15.055, -2.82, 12.166], [-22.373, -1.263, 13.107], [-29.915, -5.54, 13.163], [-6.008, 2.992, 13.108], [-13.613, -1.296, 13.112], [-20.128, -2.991, 13.124], [-27.703, -7.249, 13.112], [-3.797, 1.276, 13.103], [-11.42, -3.039, 13.103], [-20.05, -0.692, 13.218], [-27.615, -4.971, 13.171], [-3.716, 3.562, 13.184], [-11.303, -0.729, 13.222], [-22.449, -3.562, 13.215], [-30.063, -7.809, 13.148], [-6.118, 0.681, 13.208], [-13.71, -3.609, 13.192], [-49.594, -7.162, 14.633], [-45.658, -7.652, 15.963], [-42.62, -4.567, 15.695], [-38.546, -5.78, 16.027], [-35.758, -3.011, 15.443], [-30.305, -2.776, 15.625], [-27.758, 1.585, 15.074], [-23.166, -1.499, 15.925], [-51.79, -11.088, 15.93], [-49.414, -9.424, 17.287], [-47.536, -5.836, 17.663], [-43.135, -6.982, 17.523], [-40.359, -3.966, 17.622], [-35.948, -5.273, 17.461], [-33.266, -1.017, 15.095], [-27.721, -0.612, 17.176], [-24.864, 0.32, 17.688], [-53.44, -9.26, 17.673], [-51.79, -7.556, 20.483], [-47.667, -8.506, 20.483], [-44.662, -5.182, 20.483], [-40.538, -6.132, 20.483], [-37.534, -2.808, 20.483], [-33.41, -3.758, 20.483], [-30.405, -0.434, 20.483], [-26.282, -1.384, 20.483], [-22.158, -2.333, 20.483], [-49.414, -6.765, 22.096], [-45.291, -7.715, 22.096], [-42.286, -4.391, 22.096], [-38.162, -5.341, 22.096], [-35.158, -2.017, 22.096], [-31.034, -2.966, 22.096], [-28.029, 0.357, 22.096], [-23.906, -0.592, 22.096], [-52.419, -10.089, 22.096], [-50.043, -9.297, 24.494], [-47.038, -5.974, 24.494], [-42.914, -6.923, 24.494], [-39.91, -3.6, 24.494], [-35.786, -4.549, 24.494], [-32.782, -1.226, 24.494], [-28.658, -2.175, 24.494], [-25.653, 1.149, 24.494], [-54.166, -8.348, 24.494], [-51.79, -7.556, 26.107], [-47.667, -8.506, 26.107], [-44.662, -5.182, 26.107], [-40.538, -6.132, 26.107], [-37.534, -2.808, 26.107], [-33.41, -3.758, 26.107], [-30.405, -0.434, 26.107], [-26.282, -1.384, 26.107], [-22.158, -2.333, 26.107]]}, "structure_relaxed_by_DFT": {"cell_angstrom": [[-1.119, 4.273, 0.0], [-32.637, -8.547, 0.0], [0.0, 0.0, 31.607]], "elements": ["W", "W", "W", "W", "W", "W", "W", "W", "B", "B", "B", "B", "B", "B", "B", "B", "W", "W", "W", "W", "W", "W", "W", "W", "B", "B", "B", "B", "B", "B", "B", "B", "W", "W", "W", "W", "W", "W", "W", "W", "B", "B", "B", "B", "B", "B", "B", "B", "W", "W", "W", "W", "W", "W", "W", "W", "B", "B", "B", "B", "B", "B", "B", "B", "W", "W", "W", "W", "W", "W", "W", "W", "B", "B", "B", "B", "B", "B", "B", "B", "W", "W", "W", "W", "W", "W", "W", "W", "B", "B", "B", "B", "B", "B", "B", "B", "W", "W", "W", "W", "W", "W", "W", "W", "B", "B", "B", "B", "B", "B", "B", "B", "W", "W", "W", "W", "W", "W", "W", "W", "B", "B", "B", "B", "B", "B", "B", "B", "Bi", "Bi", "Bi", "Bi", "Bi", "Bi", "Bi", "Bi", "Bi", "Bi", "Bi", "Bi", "Bi", "Bi", "Bi", "Bi", "Bi", "Bi", "Bi", "Bi", "Bi", "Bi", "Bi", "Bi", "Bi", "Bi", "Bi", "Bi", "Bi", "Bi", "Bi", "Bi", "Bi", "Bi", "Bi", "Bi", "Bi", "Bi", "Bi", "Bi", "Bi", "Bi", "Bi", "Bi", "Bi", "Bi", "Bi", "Bi", "Bi", "Bi", "Bi", "Bi", "Bi", "Bi"], "positions_angstrom": [[-24.491, -2.986, 5.686], [-32.091, -7.26, 5.686], [-8.173, 1.287, 5.686], [-15.772, -2.986, 5.686], [-17.98, -1.284, 5.686], [-25.58, -5.558, 5.686], [-1.662, 2.989, 5.686], [-9.262, -1.284, 5.686], [-18.068, -3.57, 5.5], [-26.786, -3.57, 5.5], [-1.749, 0.703, 5.5], [-10.468, 0.703, 5.5], [-23.286, -4.975, 5.501], [-32.004, -4.975, 5.501], [-6.967, -0.702, 5.501], [-15.686, -0.702, 5.501], [-21.85, -3.428, 6.635], [-29.45, -7.702, 6.635], [-5.532, 0.845, 6.635], [-13.131, -3.428, 6.635], [-20.624, -0.843, 6.636], [-28.224, -5.117, 6.636], [-4.306, 3.43, 6.636], [-11.905, -0.843, 6.636], [-19.586, -2.877, 6.113], [-28.305, -2.877, 6.113], [-3.267, 1.396, 6.113], [-11.986, 1.396, 6.113], [-21.764, -5.667, 6.105], [-30.483, -5.667, 6.105], [-5.445, -1.394, 6.105], [-14.164, -1.394, 6.105], [-23.933, -5.141, 7.755], [-32.652, -5.141, 7.755], [-7.615, -0.868, 7.755], [-16.333, -0.868, 7.755], [-17.424, -3.406, 7.755], [-26.142, -3.406, 7.755], [-1.105, 0.868, 7.755], [-9.824, 0.868, 7.755], [-18.682, -1.468, 7.761], [-26.282, -5.741, 7.761], [-2.363, 2.806, 7.761], [-9.963, -1.468, 7.761], [-23.794, -2.806, 7.761], [-31.393, -7.08, 7.761], [-7.475, 1.467, 7.761], [-15.075, -2.806, 7.761], [-21.264, -5.568, 8.805], [-29.982, -5.568, 8.805], [-4.945, -1.295, 8.805], [-13.664, -1.295, 8.805], [-20.092, -2.978, 8.805], [-27.692, -7.252, 8.805], [-3.774, 1.295, 8.805], [-11.374, -2.978, 8.805], [-18.868, -4.941, 8.805], [-27.587, -4.941, 8.805], [-2.549, -0.668, 8.805], [-11.268, -0.668, 8.805], [-22.488, -3.606, 8.805], [-30.088, -7.879, 8.805], [-6.17, 0.668, 8.805], [-13.769, -3.606, 8.805], [-24.475, -2.98, 9.954], [-32.067, -7.259, 9.962], [-8.145, 1.278, 9.968], [-15.747, -2.982, 9.945], [-18.012, -1.277, 9.97], [-25.614, -5.548, 9.953], [-1.689, 2.989, 9.963], [-9.285, -1.283, 9.96], [-18.118, -3.584, 9.968], [-26.844, -3.588, 9.956], [-1.799, 0.679, 9.974], [-10.512, 0.679, 9.974], [-23.25, -4.947, 9.981], [-31.955, -4.949, 9.968], [-6.923, -0.688, 9.982], [-15.636, -0.672, 9.967], [-21.806, -3.399, 10.967], [-29.412, -7.684, 10.976], [-5.486, 0.848, 10.97], [-13.077, -3.415, 10.98], [-20.675, -0.854, 10.979], [-28.274, -5.121, 10.964], [-4.362, 3.4, 10.98], [-11.948, -0.873, 10.972], [-19.437, -2.788, 11.002], [-28.148, -2.782, 10.997], [-3.119, 1.465, 10.995], [-11.838, 1.468, 10.974], [-23.039, -1.46, 10.978], [-30.659, -5.75, 11.018], [-6.73, 2.788, 10.996], [-14.325, -1.467, 11.011], [-23.869, -5.106, 12.125], [-32.614, -5.099, 12.153], [-7.549, -0.852, 12.161], [-16.287, -0.827, 12.134], [-17.504, -3.439, 12.132], [-26.195, -3.426, 12.104], [-1.166, 0.835, 12.119], [-9.898, 0.836, 12.12], [-18.636, -1.42, 12.464], [-26.237, -5.688, 12.337], [-2.244, 2.859, 12.513], [-9.845, -1.412, 12.556], [-23.969, -2.88, 12.635], [-31.458, -7.092, 12.372], [-7.585, 1.402, 12.572], [-15.041, -2.803, 12.158], [-22.392, -1.286, 13.092], [-29.923, -5.535, 13.118], [-6.001, 2.968, 13.117], [-13.622, -1.254, 13.161], [-20.154, -2.992, 13.117], [-27.724, -7.239, 13.134], [-3.791, 1.269, 13.104], [-11.408, -2.989, 13.091], [-20.073, -0.693, 13.232], [-27.633, -4.946, 13.176], [-3.716, 3.545, 13.196], [-11.305, -0.692, 13.214], [-22.455, -3.571, 13.21], [-30.046, -7.824, 13.193], [-6.102, 0.671, 13.217], [-13.722, -3.548, 13.191], [-49.653, -6.949, 14.604], [-45.583, -8.358, 15.729], [-42.282, -5.355, 15.355], [-38.292, -6.043, 15.974], [-35.616, -3.086, 15.338], [-30.313, -2.454, 15.687], [-27.887, 1.994, 15.068], [-23.314, -1.428, 15.875], [-51.87, -11.146, 15.833], [-49.288, -9.452, 17.304], [-47.639, -6.758, 17.576], [-42.893, -7.822, 17.128], [-40.296, -4.294, 17.426], [-35.716, -5.349, 17.395], [-33.225, -0.819, 15.12], [-28.121, -0.253, 17.127], [-25.115, 0.374, 17.537], [-53.549, -9.305, 17.56], [-51.648, -7.974, 20.113], [-47.524, -8.924, 20.113], [-44.52, -5.6, 20.113], [-40.396, -6.55, 20.113], [-37.392, -3.226, 20.113], [-33.268, -4.176, 20.113], [-30.263, -0.852, 20.113], [-26.139, -1.802, 20.113], [-22.016, -2.751, 20.113], [-49.272, -7.183, 21.726], [-45.148, -8.133, 21.726], [-42.144, -4.809, 21.726], [-38.02, -5.758, 21.726], [-35.015, -2.435, 21.726], [-30.892, -3.384, 21.726], [-27.887, -0.061, 21.726], [-23.763, -1.01, 21.726], [-52.277, -10.507, 21.726], [-49.901, -9.715, 24.124], [-46.896, -6.392, 24.124], [-42.772, -7.341, 24.124], [-39.768, -4.018, 24.124], [-35.644, -4.967, 24.124], [-32.639, -1.643, 24.124], [-28.516, -2.593, 24.124], [-25.511, 0.731, 24.124], [-54.024, -8.766, 24.124], [-51.648, -7.974, 25.737], [-47.524, -8.924, 25.737], [-44.52, -5.6, 25.737], [-40.396, -6.55, 25.737], [-37.392, -3.226, 25.737], [-33.268, -4.176, 25.737], [-30.263, -0.852, 25.737], [-26.139, -1.802, 25.737], [-22.016, -2.751, 25.737]]}, "work_of_adhesion_is_capped": "The calculated work to part is larger than the metal's own work of cohesion, so the work of adhesion is the latter. The work to part is the interface's, and a margin of under about 0.1 J/m² doesn't settle which would break first.", "notes_on_the_results": {"warnings": ["The first layer's atoms have moved sideways against one another by 1.0 Å in rms, so that layer has turned or rearranged under the rest of the film, and the results are for that structure. In PET-MAD this placing takes 0.72 J/m² to part, against a median of 0.68 for all 16.", "Relaxed from where they part, the two sides would give 1.14 J/m². The work to part is less, since a side lies lower when it's relaxed as it was first made.", "In every placing that PET-MAD tried, some atom left its layer, so this interface is not abrupt."]}, "run_times": ["search of a film's placings with PET-MAD (182 atoms): 147 s on 16 vCPUs (Intel Xeon).", "r²SCAN+rVV10 relaxation of a slab, 5 runs (54 to 182 atoms): 122 to 1,693 s each on 16 vCPUs (AMD EPYC, Intel Xeon)."]}